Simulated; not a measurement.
{"formula": "Mo6SbS8", "space_group": "R-3", "property": "plasma frequency and Fermi velocity", "method": {"name": "r²SCAN", "program": "The DFT code and BoltzTraP2 26.3.1", "known_error": "In our tests on 28 metals, its plasma frequencies missed the measured ones by 13% in the median and were mostly too high, most of all in the magnets Fe and FeSn, at 1.7 and 2.6 times the measured."}, "notes": ["BoltzTraP2 interpolated the bands from 342 irreducible k-points. The sums over the Fermi surface are at 300 K, without spin–orbit coupling. The plasma frequency is Drude's, unscreened. All electrons are taken to have one mean free path λ, which isn't calculated. Correlations that make electrons heavier are left out."], "values": {"plasma_frequency_eV": 1.49, "rms_fermi_velocity_1e5_m_per_s": 1.92, "resistivity_times_mean_free_path_1e-16_ohm_m2": 44.1, "lowest_plasma_frequency_eV": 1.16, "highest_plasma_frequency_eV": 2.0, "resistivity_times_mean_free_path_along_best_axis_1e-16_ohm_m2": 25.9, "resistivity_times_mean_free_path_along_worst_axis_1e-16_ohm_m2": 67.9}, "structure": {"cell": {"a": 9.249, "c": 11.221}, "sites": [["Mo", "18f", 0.0159, 0.1738, 0.4011], ["Sb", "3a", 0, 0, 0], ["S", "6c", 0, 0, 0.2374], ["S", "18f", 0.0053, 0.3804, 0.2528]], "relaxed_in": "r²SCAN", "starting_structure": "a calculated one from the Materials Project"}, "ground_state": {"method": "r²SCAN", "program": "dft", "energy_above_hull_meV_per_atom": 88, "magnetic_order": "none"}, "notes_on_the_results": {"notes": ["The plasma frequency is 1.16 eV in the ab plane and 2.00 along c, with a root mean square of 1.49.", "The resistivity times λ is 67.9 × 10⁻¹⁶ Ω m² in the ab plane and 25.9 along c, with a harmonic mean of 44.1."]}, "run_times": {"this_property": ["r²SCAN single point with band energies, 5 runs (15 atoms, 196 k-points): from 8 s (bands at 46 k-points) to 25 s (bands at 320 k-points) on 16 vCPUs (AMD EPYC), summing to 88 s.", "BoltzTraP2, band interpolation and Boltzmann transport, 3 runs (15 atoms, 5 bands): from 3 s (46 irreducible k-points) to 4 s (342 irreducible k-points) on 4 vCPUs (AMD EPYC), summing to 10 s.", "Together these used 24 vCPU-minutes."]}}